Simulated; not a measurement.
{"formula": "Rb5Pu2F12", "space_group": "C2/m", "property": "relaxed structure and formation energy", "method": {"name": "r²SCAN+U (U = 1 eV on Pu)", "program": "dft", "known_error": "On 18 oxides and halides of Np and Pu in our tests, each left out of the fit of its elements' energies, it missed measured formation enthalpies by 0.04 eV per atom on average, but, partly against estimated enthalpies, it put some halides 0.05 to 0.27 too low."}, "notes": ["A learned potential took the relaxation's first steps, and DFT finished it. No distortion of lower symmetry was looked for, except any that an order of spins or orbitals brings, so the crystal may be unstable against one.", "The values with spin–orbit coupling rest on a further run, with no atom moved and the spins started along c. All the others leave it out.", "The hull is built from a list of measured and predicted phases of these elements, in the same method. Most of those were relaxed by a learned potential and then loosely by DFT, which in a few left the potential's cell as it was.", "The energies of the metals with a U, and of O₂, F₂ and Cl₂, each have a shift that is fitted to measured formation enthalpies.", "The density takes Pu's mass number as 244.", "A label such as Rb1 counts that element's sites, in the structure's order.", "The formation energy is relative to bcc Rb, Pu's fitted energy and F₂'s fitted energy.", "Our list of phases has no other structure of this formula, so none was compared.", "The moments on plutonium are the spins alone, without the orbital moment, which opposes the spin and is usually as large or larger. The real moments on plutonium, and their order, may be quite different, or they may vanish.", "Plutonium has no stable isotope, so this crystal is radioactive.", "The formation energy isn't corrected for spin–orbit coupling.", "r²SCAN+U can choose the wrong magnetic order, or give one to a crystal that really has none."], "caution": "Some of these results are doubtful; see the notes after them.", "structure": {"cell": {"a": 13.891, "b": 8.06, "c": 7.829, "beta": 120.55}, "sites": [["Rb", "2a", 0, 0, 0], ["Rb", "4i", 0.2677, 0, 0.5081], ["Rb", "4i", 0.2978, 0, 0.9786], ["Pu", "4h", 0, 0.2478, 0.5], ["F", "4i", 0.0749, 0, 0.6841], ["F", "4i", 0.4946, 0, 0.3363], ["F", "8j", 0.0836, 0.2124, 0.3194], ["F", "8j", 0.1867, 0.2906, 0.7335]], "relaxed_in": "r²SCAN+U (U = 1 eV on Pu)", "before_relaxation": {"source": "a calculated one from the Alexandria database", "space_group": "C2/m", "cell": {"a": 14.066, "b": 8.212, "c": 7.934, "beta": 121.15}, "sites": [["Rb", "2a", 0, 0, 0], ["Rb", "4i", 0.2681, 0, 0.5093], ["Rb", "4i", 0.299, 0, 0.9838], ["Pu", "4h", 0, 0.2474, 0.5], ["F", "4i", 0.0774, 0, 0.6829], ["F", "4i", 0.498, 0, 0.3405], ["F", "8j", 0.0817, 0.212, 0.3193], ["F", "8j", 0.1842, 0.2868, 0.7302]]}}, "values": {"formation_energy_eV_per_atom": -3.482, "energy_above_hull_meV_per_atom": 28, "band_gap_eV": 0.0, "states_at_fermi_level_per_eV_per_atom": 0.5, "unenhanced_sommerfeld_coefficient_mJ_per_K2_per_mol_of_atoms": 1.18, "density_g_per_cm3": 5.03, "volume_Å3_per_atom": 19.87, "magnetic_order": "ferromagnetic", "kind_of_order_is_decided_in_this_method": false, "net_moment_μB_per_formula_unit": 9.0, "band_gap_with_spin_orbit_eV": 0.0, "states_at_fermi_level_with_spin_orbit_per_eV_per_atom": 0.55, "dimensions_of_bonding": 3, "is_polar": false, "nearest_neighbours_Å": {"Pu–F": 2.26, "Rb–F": 2.73}, "neighbours": {"Rb1": "6 F (4 at 2.75 and 2 at 3.13 Å)", "Rb2": "9 F (7 at 2.80 to 2.94 and 2 at 3.45 Å) [1 more F at 3.58 Å]", "Rb3": "6 F at 2.73 to 2.92 Å", "Pu": "8 F at 2.26 to 2.38 Å", "F1": "2 Pu at 2.37 Å (115° apart) and 2 Rb at 2.76 and 3.13 Å", "F2": "2 Pu at 2.38 Å (117° apart) and 2 Rb at 2.75 and 2.88 Å", "F3": "1 Pu at 2.26 Å and 3 Rb (1 at 2.75, 1 at 2.80 and 1 at 2.94 Å)", "F4": "1 Pu at 2.32 Å and 4 Rb (3 at 2.73 to 2.92 and 1 at 3.45 Å)"}, "shortest_distances_of_other_pairs_Å": {"Rb–Rb": 3.49, "Rb–Pu": 3.84, "Pu–Pu": 3.99}, "lowest_mixture_of_other_formulas": [{"formula": "Rb2PuF6", "space_group": "P-62m", "share_of_atoms": 0.474, "formation_energy_eV_per_atom": -3.578, "structure_is_by_analogy": true}, {"formula": "Rb2PuF5", "space_group": "Pnma", "share_of_atoms": 0.421, "formation_energy_eV_per_atom": -3.592, "structure_is_from": "Alexandria"}, {"formula": "RbF", "space_group": "Fm-3m", "share_of_atoms": 0.105, "formation_energy_eV_per_atom": -2.881, "structure_is_from": "the Materials Project"}], "energy_above_that_mixture_meV_per_atom": 28}, "notes_on_the_results": {"notes": ["The states at the Fermi level are averaged over about 0.1 eV. Its bands overlap so little that this average may be what gives it most of them, so they and the Sommerfeld coefficient are only rough.", "Through its 8 F, Pu shares edges with 2 Pu. That count leaves out Rb.", "The magnetic order is undecided, since the lowest states are too close to rank with confidence.", "Occupations of the f shells' natural orbitals, out of 1 for each spin, with U = 1 eV on Pu: Pu, majority 0.99 × 4, 0.52, 0.09, 0.05 and minority 0.07, 0.04, 0.03 × 4, 0.02. These 5f orbitals are found without spin–orbit coupling, which would mix them, so the real states are combinations of them.", "The electrons with a U may settle in several states, and this is the lowest that a search found in this cell.", "Any gap is under 0.05 eV, as the valence and conduction bands touch or nearly do. They are at most 0.01 eV apart.", "The crystal comes out as a metal with its U, which suits insulators: a U favours moments, and an order of charges or orbitals that would open a gap can be missed."]}, "run_times": {"relaxation_and_ground_state": ["The learned potential PET-OMat, first guess at the structure, which DFT may not use (19 atoms): 12 s on 4 vCPUs (AMD EPYC).", "r²SCAN+U single point, 4 runs (19 atoms, spin-polarised): from 44 s (16 k-points, light settings) to 2.9 min (3×3×3 k-mesh) on 4 vCPUs (Intel Xeon), summing to 6.0 min.", "r²SCAN+U single point, 17 runs (spin-polarised): from 20 s (19 atoms, 60 k-points, light settings) to 7.6 min (38 atoms, 126 k-points) on 16 vCPUs (Intel Xeon), summing to 23 min.", "r²SCAN+U search for the lowest filling of the orbitals, 2 runs (19 atoms, spin-polarised, light settings): 53 s (9 k-points) and 4.3 min (6 k-points) on 4 vCPUs (Intel Xeon).", "r²SCAN+U relaxation (19 atoms, 120 k-points, spin-polarised, 8 steps): 7.7 min on 16 vCPUs (Intel Xeon).", "r²SCAN+U single point with band energies, 2 runs (19 atoms, 252 k-points, spin-polarised): 1.8 min (bands at 26 k-points) and 3.6 min (bands at 186 k-points) on 16 vCPUs (Intel Xeon).", "r²SCAN+U single point with density of states (19 atoms, 60 k-points, 480-point k-mesh for the density of states, spin-polarised): 74 s on 16 vCPUs (Intel Xeon).", "r²SCAN+U+SOC single point with density of states (19 atoms, 60 k-points, 480-point k-mesh for the density of states): 10 min on 16 vCPUs (Intel Xeon).", "Together these used 13 vCPU-hours."]}}